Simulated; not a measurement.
{"formula": "Na2CdSi2S6", "space_group": "Cc", "property": "orbital make-up of the electronic states", "method": {"name": "r²SCAN, with Löwdin's projections of the states", "program": "our DFT code", "known_error": "In our tests on 61 crystals, our DFT code and VASP agreed within 0.05 eV on a centre and 1 point on a share nine times in ten, but another choice of orbitals often changes a share by 10 to 60% of itself, and typically moves a centre by 0.1 eV, or by 0.3 for an early metal's d and 0.7 for a metal's p."}, "notes": ["Our DFT code projects the states on free atoms' orbitals, made orthogonal by Löwdin's method, and our own script averages over energy, so counts and shares are approximate.", "A shell's centre is the mean energy of the middle 80% of its filled states, over all its element's atoms, and its marks are the means around their 10% and 90% points. Its count includes its share of the bonds, so a formally empty shell has one too.", "In our tests against measurement (in arXiv:1505.05245 and arXiv:2007.11150), r²SCAN put the d states of Zn and Cd 1.6 to 3.2 eV too high.", "Energies are from the valence-band top, and states are counted down to −17 eV. A shell may have gaps between its marks, so its centre is a mean and needn't be a level. Weight in a distant band can pull a mark far out, and the centre too.", "The shares of the highest filled and the lowest empty state are means over any states that are degenerate with them. Those within 0.3 eV can differ, since a flatter band nearby can outweigh that state.", "The remaining notes are on the crystal's structure and ground state.", "The gap in r²SCAN is typically 20 to 30% too narrow, by our tests."], "caution": "Some of these results are doubtful; see the notes after them.", "structure": {"cell": {"a": 7.296, "b": 12.492, "c": 11.449, "beta": 99.04}, "sites": [["Na", "4a", 0, 0.0117, 0], ["Na", "4a", 0.1061, 0.2989, 0.6366], ["Cd", "4a", 0.1664, 0.2502, 0.2873], ["Si", "4a", 0.0376, 0.365, 0.0126], ["Si", "4a", 0.3547, 0.024, 0.7635], ["S", "4a", 0.0991, 0.4348, 0.8494], ["S", "4a", 0.1013, 0.0511, 0.2727], ["S", "4a", 0.2952, 0.3427, 0.1193], ["S", "4a", 0.3492, 0.1822, 0.8172], ["S", "4a", 0.3743, 0.2743, 0.4868], ["S", "4a", 0.392, 0.0013, 0.5795]], "relaxed_in": "r²SCAN", "starting_structure": "a guess, made by putting other elements into another crystal's structure, and relaxing or resizing it with learned potentials"}, "values": {"filled_shells": {"Cd 4d": {"electrons_per_atom": 10.0, "centre_eV": -7.4, "lower_mark_eV": -7.7, "upper_mark_eV": -6.8}, "Si 3p": {"electrons_per_atom": 2.2, "centre_eV": null, "lower_mark_eV": null, "upper_mark_eV": -2.4}, "S 3p": {"electrons_per_atom": 4.8, "centre_eV": -2.0, "lower_mark_eV": -5.1, "upper_mark_eV": -0.4}}, "shares_within_0.3_eV_of_the_valence_band_top_percent": {"S 3p": 95, "Cd 4d": 1, "Si 3p": 1, "the rest": 3}, "shares_within_0.3_eV_of_the_conduction_band_bottom_percent": {"S 3p": 23, "Si 3p": 17, "the rest": 59}, "shares_of_the_highest_filled_state_percent": {"S 3p": 94, "Cd 4d": 2, "Si 3p": 1, "the rest": 3}, "shares_of_the_lowest_empty_state_percent": {"S 3p": 10, "Si 3p": 1, "the rest": 88}}, "ground_state": {"method": "r²SCAN", "program": "our DFT code", "energy_above_hull_meV_per_atom": 2, "magnetic_order": "none"}, "notes_on_the_results": {"notes": ["Part of Si 3p lies far down, among the s bands, which pull its lower mark down to −12.5 eV, and can pull its centre too, which comes out at −6.49 eV, so neither is given as a value.", "The rest of the states lies in shells that aren't named, such as most elements' outer s, or in no orbital, as between the atoms. At the conduction-band bottom it is so large that the named shells are a poor description. Most metals' empty p shells aren't projected on, so their neighbours' counts and shares take in part of that weight."]}, "run_times": {"this_property": ["Our DFT code, r²SCAN single point with density of states (22 atoms, 48 k-points, 405-point k-mesh for the density of states): 2.4 min on 16 vCPUs (Intel Xeon)."]}}